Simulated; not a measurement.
{"formula": "Ba2Au4ZnSn3", "space_group": "P-4m2", "property": "electric field gradients and quadrupole couplings", "method": {"name": "r²SCAN", "program": "dft", "known_error": "These runs use's own PAW data, which differ from the ground state's."}, "notes": ["The gradients are for atoms at rest. Vzz is the tensor's principal value of largest size. A coupling is the size of eQVzz/h, for the isotope's tabulated quadrupole moment Q (Stone, IAEA, INDC(NDS)-0833, 2021). A site's number counts its element's sites in the structure's order.", "Spin–orbit coupling is left out, which can move the gradients at and beside Au and Sn. In our tests it moved some heavy elements' by next to nothing, and Bi's in Bi₂Se₃ by over half."], "caution": "Some of these results are doubtful; see the notes after them.", "structure": {"cell": {"a": 4.815, "c": 10.961}, "sites": [["Ba", "2g", 0, 0.5, 0.2484], ["Au", "1a", 0, 0, 0], ["Au", "1b", 0.5, 0.5, 0], ["Au", "2g", 0, 0.5, 0.618], ["Zn", "1c", 0.5, 0.5, 0.5], ["Sn", "1d", 0, 0, 0.5], ["Sn", "2g", 0, 0.5, 0.8712]], "relaxed_in": "r²SCAN", "starting_structure": "a calculated one from the Alexandria database"}, "values": {"sites": {"Ba": {"Vzz_1e21_V_per_m2": -1.82, "asymmetry": 0.15, "isotope": "137Ba", "quadrupole_coupling_size_MHz": 10.4, "highest_NQR_line_MHz": 5.21}, "Au1": {"Vzz_1e21_V_per_m2": -4.45, "asymmetry": 0.0, "Vzz_axis": "along c", "isotope": "197Au", "quadrupole_coupling_size_MHz": 58.9, "highest_NQR_line_MHz": 29.5}, "Au2": {"Vzz_1e21_V_per_m2": -3.97, "asymmetry": 0.0, "Vzz_axis": "along c", "isotope": "197Au", "quadrupole_coupling_size_MHz": 52.5, "highest_NQR_line_MHz": 26.2}, "Au3": {"Vzz_1e21_V_per_m2": 17.9, "asymmetry": 0.46, "Vzz_axis": "at right angles to c", "isotope": "197Au", "quadrupole_coupling_size_MHz": 236, "highest_NQR_line_MHz": 122}, "Zn": {"Vzz_1e21_V_per_m2": 4.23, "asymmetry": 0.0, "isotope": "67Zn", "quadrupole_coupling_size_MHz": 12.5, "highest_NQR_line_MHz": 3.74}, "Sn1": {"Vzz_1e21_V_per_m2": -6.48, "asymmetry": 0.0}, "Sn2": {"Vzz_1e21_V_per_m2": 4.09, "asymmetry": 0.71}}}, "ground_state": {"method": "r²SCAN", "program": "dft", "energy_above_hull_meV_per_atom": 9, "magnetic_order": "none"}, "notes_on_the_results": {"notes": ["At Au1, a coarser mesh of k-points changes the gradient by 6%.", "At Au2, a coarser mesh of k-points changes the gradient by 5%.", "By Löwdin's projections in the DFT code, Au1's d orbitals hold 9.66 electrons, and dxy + dx²−y² − (dxz + dyz)/2 − dz² is +0.01, with z along the axis of Vzz; Au2's d orbitals hold 9.66 electrons, and dxy + dx²−y² − (dxz + dyz)/2 − dz² is +0.01, with z along the axis of Vzz; Au3's d orbitals hold 9.66 electrons, and dxy + dx²−y² − (dxz + dyz)/2 − dz² is −0.03, with z along the axis of Vzz. These counts move charge from anions to cations, so they compare only between sites with like neighbours, and to about 0.03 electron. A positive imbalance makes Vzz more positive, but uneven p orbitals, which aren't counted, often outweigh it.", "The gradient at Au1, Au2 and Au3 is less sure than the known error says. Those of linear gold(I) were 11 to 38% too small, and those of square-planar gold(III) up to 1.9 mm/s off, most of all where the measured one is near zero.", "At Ba, Zn, Sn1 and Sn2, a coarser mesh of k-points may change the gradient by up to a quarter, or by 0.04 × 10²¹ V/m² where it is small."]}, "run_times": {"this_property": ["r²SCAN single point with electric field gradients (10 atoms, 1,568 k-points): 2.7 min on 4 vCPUs (Intel Xeon).", "r²SCAN single point with electric field gradients on a coarser k-mesh as a check (10 atoms, 726 k-points): 50 s on 4 vCPUs (Intel Xeon).", "r²SCAN single point (10 atoms, 384 k-points): 60 s on 4 vCPUs (AMD EPYC).", "Together these used 18 vCPU-minutes."]}}